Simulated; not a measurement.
{"formula": "MoO2Te", "space_group": "P-1", "property": "magnetic ground state among collinear orders", "method": {"name": "r²SCAN+U (U = 2.7 eV on Mo)", "program": "dft", "known_error": "On oxides and halides with a U in our tests, it told rightly whether a magnet has a net moment or is an antiferromagnet in 158 of 184, missed measured ordered moments by 0.3 μB on average, and gave an order to 10 of 11 that really have none. Its competing phases and elements may have used one too. Put on one zero, their energies agreed within 0.13 meV per atom in nine of ten, but about one magnetic run in fifty ended in another state."}, "notes": ["The moments are spins alone, and a site's is that within a sphere whose radius is about 0.4 of its atom's shortest bond. That holds only a third to three quarters of a 4d or 5d ion's spin.", "The values with spin–orbit coupling rest on a further run, with no atom moved and the spins started along c. All the others leave it out."], "caution": "Some of these results are doubtful; see the notes after them.", "values": {"magnetic_order": "antiferromagnetic", "kind_of_order_is_decided_in_this_method": false, "net_moment_μB_per_formula_unit": 0.0, "site_moments_μB": {"Mo": [1.79, -1.79]}, "with_spin_orbit": {"sizes_of_spin_moments_μB": {"Mo": 1.79}}, "without_it_on_the_same_k_points": {"sizes_of_spin_moments_μB": {"Mo": 1.79}}, "list_of_orders": [{"order": "spins opposed in half of the Mo–Mo pairs at 3.32 Å, half at 5.90 Å and none at 6.46 Å", "energy_meV_per_magnetic_atom": -1.3}, {"order": "spins opposed in all of the Mo–Mo pairs at 3.32 Å, none at 5.90 Å and none at 6.46 Å", "energy_meV_per_magnetic_atom": -0.9}, {"order": "parallel spins", "energy_meV_per_magnetic_atom": 0}, {"order": "spins opposed in all of the Mo–Mo pairs at 3.32 Å, none at 5.90 Å and all at 6.46 Å", "energy_meV_per_magnetic_atom": 0.4}, {"order": "the ground state's order (spins opposed in all of the Mo–Mo pairs at 3.32 Å, all at 5.90 Å and all at 6.46 Å)", "energy_meV_per_magnetic_atom": 1.8}]}, "structure": {"cell": {"a": 3.265, "b": 3.28, "c": 6.539, "alpha": 85.67, "beta": 79.14, "gamma": 63.39}, "sites": [["Mo", "1a", 0, 0, 0], ["O", "2i", 0.2809, 0.3459, 0.1554], ["Te", "1g", 0, 0.5, 0.5]], "relaxed_in": "r²SCAN+U (U = 2.7 eV on Mo)", "starting_structure": "a calculated one from the Alexandria database"}, "ground_state": {"method": "r²SCAN+U", "program": "dft", "energy_above_hull_meV_per_atom": 328}, "notes_on_the_results": {"notes": ["A second start reached a lower form with another magnetic state, so the kind of order isn't decided.", "By their coarse meshes of k-points, the list's energies can be several meV off.", "The crystal's relaxation began in space group R-3m with 4 atoms in the primitive cell, and didn't keep that symmetry.", "Started from a learned potential's guess instead, DFT relaxes the crystal into another form, with space group P-1 and 20.55 Å³ per atom, which is 83 meV per atom lower, and which the energy above the hull doesn't count. That form is ferromagnetic, with moments of up to 1.21 μB within atomic spheres.", "Spins are opposed in all of the Mo–Mo pairs at 3.26 Å and in all at 3.28 Å. The spins form alternating (111) layers, 2.7 Å apart.", "This is the lowest state found from 12 collinear starts. The list's distances and energies, per Mo, are from rougher runs with fewer k-points, on the structure relaxed from parallel spins. With the two compared states relaxed and with the full k-points, this state lies 24 meV per Mo below parallel spins. The order that is lowest in the list was relaxed too, and ended clearly higher. The list leaves out further states, from +1.3 up.", "By our own fit to the orders' energies, the couplings compete. So a non-collinear order, which this search leaves out, may be lower on the undistorted crystal, although this order's distortion can make up for that.", "This order ends lower than in the list, after a relaxation that strains the crystal by up to 6.0% and shifts atoms by up to 0.05 Å.", "The electrons with a U may settle in several states, and this is the lowest that a search found in this cell.", "The crystal comes out as a metal with its U, which suits insulators: a U favours moments, and an order of charges or orbitals that would open a gap can be missed.", "A U works against bonds between atoms of Mo or W, and favours moments in their place: in our tests with r²SCAN, it removed the pairs of MoO₂'s measured structure, and took the real La₂Mo₂O₇ from 9 to 67 meV per atom above the hull. Here such atoms have moments and lie near enough to bond, so those moments, the structure and any gap may be false, and the crystal may seem more stable than it is."]}}